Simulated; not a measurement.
{"formula": "C3H5ClCu2N4S", "space_group": "C2/c", "property": "orbital make-up of the electronic states", "method": {"name": "r²SCAN+rVV10, with Löwdin's projections of the states", "program": "our DFT code", "known_error": "In our tests on 61 crystals, our DFT code and VASP agreed within 0.05 eV on a centre and 1 point on a share nine times in ten, but another choice of orbitals often changes a share by 10 to 60% of itself, and typically moves a centre by 0.1 eV, or by 0.3 for an early metal's d and 0.7 for a metal's p."}, "notes": ["Our DFT code projects the states on free atoms' orbitals, made orthogonal by Löwdin's method, and our own script averages over energy, so counts and shares are approximate.", "A shell's centre is the mean energy of the middle 80% of its filled states, over all its element's atoms, and its marks are the means around their 10% and 90% points. Its count includes its share of the bonds, so a formally empty shell has one too.", "Energies are from the valence-band top, and states are counted down to −12 eV. A shell may have gaps between its marks, so its centre is a mean and needn't be a level. Weight in a distant band can pull a mark far out, and the centre too.", "The shares of the highest filled and the lowest empty state are means over any states that are degenerate with them. Those within 0.3 eV can differ, since a flatter band nearby can outweigh that state.", "The rest of the states lies in shells that aren't named, such as most elements' outer s, or in no orbital, as between the atoms. Most metals' empty p shells aren't projected on, so their neighbours' counts and shares take in part of that weight.", "The remaining notes are on the crystal's structure and ground state.", "r²SCAN+rVV10 puts Cu's and Ag's filled d levels too high, so such a compound's gap is typically 0.6 to 1.1 eV too narrow, and can close."], "caution": "Some of these results are doubtful; see the notes after them.", "values": {"filled_shells": {"Cu 3d": {"electrons_per_atom": 9.7, "centre_eV": -1.07, "lower_mark_eV": -3.3, "upper_mark_eV": -0.3}, "C 2p": {"electrons_per_atom": 2.7, "centre_eV": -5.97, "lower_mark_eV": -8.8, "upper_mark_eV": -3.8}, "N 2p": {"electrons_per_atom": 2.9, "centre_eV": -5.92, "lower_mark_eV": -9.3, "upper_mark_eV": -2.6}, "H 1s": {"electrons_per_atom": 0.7, "centre_eV": -6.07, "lower_mark_eV": -10.4, "upper_mark_eV": -4.1}, "S 3p": {"electrons_per_atom": 3.9, "centre_eV": -4.86, "lower_mark_eV": -8.0, "upper_mark_eV": -1.8}, "Cl 3p": {"electrons_per_atom": 5.6, "centre_eV": -4.0, "lower_mark_eV": -5.1, "upper_mark_eV": -1.3}}, "shares_within_0.3_eV_of_the_valence_band_top_percent": {"Cu 3d": 76, "N 2p": 9, "Cl 3p": 8, "C 2p": 1, "S 3p": 1, "the rest": 5}, "shares_within_0.3_eV_of_the_conduction_band_bottom_percent": {"N 2p": 81, "Cu 3d": 7, "C 2p": 3, "S 3p": 1, "Cl 3p": 1, "the rest": 8}, "shares_of_the_highest_filled_state_percent": {"Cu 3d": 72, "N 2p": 11, "Cl 3p": 9, "C 2p": 2, "the rest": 6}, "shares_of_the_lowest_empty_state_percent": {"N 2p": 76, "Cu 3d": 8, "C 2p": 4, "S 3p": 1, "Cl 3p": 1, "the rest": 9}}, "structure": {"cell": {"a": 11.036, "b": 8.22, "c": 17.183, "beta": 103.38}, "sites": [["Cu", "8f", 0.1373, 0.1174, 0.0045], ["Cu", "8f", 0.1432, 0.2356, 0.8131], ["C", "8f", 0.0857, 0.4178, 0.3812], ["C", "8f", 0.0869, 0.2345, 0.3844], ["C", "8f", 0.1907, 0.0673, 0.6599], ["N", "8f", 0.0121, 0.1712, 0.6539], ["N", "8f", 0.0146, 0.1198, 0.582], ["N", "8f", 0.1258, 0.0502, 0.584], ["N", "8f", 0.1222, 0.1416, 0.7042], ["H", "8f", -0.0087, 0.4665, 0.3654], ["H", "8f", 0.0328, 0.1819, 0.3287], ["H", "8f", 0.0452, 0.1958, 0.4331], ["H", "8f", 0.1342, 0.4737, 0.4374], ["H", "8f", 0.1813, 0.1852, 0.3962], ["S", "8f", 0.1562, 0.4954, 0.3022], ["Cl", "8f", 0.2096, 0.3589, 0.0761]], "relaxed_in": "r²SCAN+rVV10", "starting_structure": "a measured one from the Crystallography Open Database"}, "ground_state": {"method": "r²SCAN+rVV10", "program": "our DFT code", "energy_above_hull_meV_per_atom": 300, "magnetic_order": "none"}, "notes_on_the_results": {"notes": ["What a shell has below the lowest energy that is counted, as in the 2s bands of N, O and F, is left out, so its count can be short. That limit may run through a band here, so the marks and centres of H 1s may depend on it."]}, "run_times": {"this_property": ["Our DFT code, r²SCAN+rVV10 single point with density of states (64 atoms, 48 k-points, 324-point k-mesh for the density of states): 2.8 min on 16 vCPUs (AMD EPYC)."]}}